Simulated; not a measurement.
{"title": "Dissociative adsorption, on bare Ru(0001): Ru(EtCp)₂ dissociates at its bond to EtCp", "sort": "dissociative adsorption", "process": "Steps of this sort occur in chemical vapour and atomic layer deposition. These molecules and this surface are one of many combinations that were calculated for comparison, and need not be a working process.", "equation": "Ru(EtCp)₂ → Ru(EtCp)* + EtCp*", "notation": "A star marks what is bound to the surface. EtCp is ethylcyclopentadienyl.", "surface": "bare Ru(0001)", "molecules": ["Ru(EtCp)₂, bis(ethylcyclopentadienyl)ruthenium"], "series": [{"series": "on several surfaces: Ru(EtCp)₂ dissociates at its bond to EtCp", "what_changes": "the surface", "here": "bare Ru(0001)"}, {"series": "on bare Ru(0001): RuL₂ dissociates at its bond to L", "what_changes": "the ligand L", "here": "EtCp"}], "method": {"slab": "The slab was cut from the bulk crystal, with 4 atomic layers. The lowest 2 are held at the bulk's places. The cell has r²SCAN+rVV10's own lattice constants. For this record DFT relaxed all but the 32 held atoms of the slab's 64 (Ru₆₄), in a periodic cell of 10.79 by 10.79 Å at 120° (1.01 nm²) that is 27.5 Å high.", "dft": "Plane-wave PAW DFT in our DFT code, with a cutoff of 510 eV (around which the plane waves fade out), a 3×3 mesh of k-points shifted from Γ by 0.5 and 0.5 of a step, Gaussian smearing of 0.2 eV and a dipole correction. Each gas is one molecule in a box, at the same cutoff. Structures were converged on r²SCAN+rVV10's own forces, to 0.03 eV/Å unless a doubt says otherwise, by our optimiser, in which a learned potential only chooses the next point. Each energy is then a single point with a search for lower electronic states, magnetic ones included. The values in rev-vdW-DF2 and RPBE are such single points on r²SCAN+rVV10's structures, and not those methods' own minima or saddles. RPBE has no dispersion term, so can put a state that dispersion binds, as it does a large adsorbed molecule, far too high. The values on a finer k-mesh are single points on the same structures.", "search": "Paths were searched with the potential PET-MAD (PET-MAD-S 1.6, learned from r²SCAN without spin), with D3(BJ) added. From 6 choices of reacting atoms it relaxed 432 poses with the bonds half made, tried to climb from 57 of them to saddles, and drove the bonds from 30 other starts, and found 6 paths, repeats included. The choices were of these sorts: over one Ru atom; with the molecule's Ru brought to a Ru atom bonded to nine Ru, and its C to a Ru atom bonded to nine Ru. A second learned potential made 172 further searches for saddles and relaxed 200 poses of the adsorbed gas. The path that is given began as the second potential's proposal. 4 of the lowest paths were then tried in DFT. The record gives one that runs downhill from the gas if there is one, and otherwise the lowest, preferring those without side reactions. Each saddle has a negative curvature in DFT, and was followed down on both sides. A lower path, or another reaction altogether, may exist. Any barrier between the gas and the path's start wasn't searched for in DFT.", "warnings": "The optimiser's points go through the program's interface for dynamics, which can warn of a trajectory's energy whenever the search jumps to an unrelated structure. A real change of electronic state at a given structure shows against its single point, and is then listed as a doubt."}, "known_errors": ["This sort of step missed our check against measurements. Against 10 barriers from the gas to the dissociation of H₂, CH₄ and NH₃ on elemental metals, derived from experiments, r²SCAN+rVV10 was off by 0.34 eV on average (55% of their mean size), and too low in 9. Of 24 differences over 0.3 eV between those cases, r²SCAN+rVV10 had the right sign in 24, and was off by 0.26 eV (35%) on average. Most of the references are for a rigid face, where ours relaxes. That of H₂ on Ru is on the way in from the gas, where ours is a later saddle. No precursor was checked.", "In 97 random steps of this kind, searched with one potential, a second search with twice the tries found a path more than 0.1 eV lower, or one with no barrier, in 16, where barriers averaged 0.9 eV. Three slower ones hadn't ended, and neither search can find a mechanism that wasn't among its routes.", "On our structures, mostly of non-metals, VASP's single points repeated 133 of r²SCAN+rVV10's barriers to 0.008 eV on average (1% of their mean size), and 159 reaction energies to 0.012 eV (1%). A finer k-mesh moved such values by under 0.01 eV on average (under 1%), and by 0.17 eV at most.", "Energies are electronic ones, extrapolated to no smearing, with no zero-point, thermal or entropy terms and no spin–orbit coupling. They hold for this slab and coverage, and the slab's size wasn't varied for this case."], "doubts": ["Some of these results are doubtful; see the notes after them."], "reacting_bonds": {"site_and_mechanism": "over one Ru atom (as the search began, since a pair that it drew together doesn't meet on the path)", "bonds_to_break": ["Ru65–C66", "Ru65–C67", "Ru65–C70", "Ru65–C71", "Ru65–C72"], "pairs_that_the_search_drew_together": ["Ru65–Ru55", "C66–Ru55"]}, "outcome": "Two saddles were found on the path.", "values": [{"quantity": "barrier, for a later part of the step", "definition": "The energy of saddle 2 less that of intermediate 2. It's the path's largest rise from a minimum to a later saddle.", "eV": null}, {"quantity": "saddle's energy from the gas, for a later part of the step", "definition": "The energy of saddle 1 less that of the reactants apart. It's negative where the saddle lies below the gas's level.", "eV": null}, {"quantity": "reverse barrier, for a part of the step", "definition": "The energy of saddle 1 less that of the path's end. It's the largest such rise on the way back from the path's end.", "eV": null}, {"quantity": "largest rise", "definition": "Each method's own largest rise from one state to a later one, between the reactants and the products, among the states that it calculated. In r²SCAN+rVV10 it's from intermediate 2 to saddle 2.", "eV": null}, {"quantity": "reaction energy", "definition": "The energy of the path's end less that of the reactants apart. It's negative where the step releases energy. The product is the minimum in which this path ends, and may not be the lowest.", "eV": {"r²SCAN+rVV10": -3.74, "rev-vdW-DF2": -3.22, "RPBE": -0.16, "r²SCAN+rVV10 on a finer k-mesh": -3.74}, "agreement": "The slab's 2 methods with dispersion agree on the sign, and span 0.52 eV, or 14% of r²SCAN+rVV10's value. RPBE, without dispersion, has the same sign as r²SCAN+rVV10."}, {"quantity": "reaction energy to the lowest product found", "definition": "The same equation's energy, to the lowest product of a separate search over sites and conformers, which a learned potential proposed and DFT relaxed. No path to that product was calculated. This case's series take this value. Its route or site, before it relaxed: with the molecule's Ru brought to a Ru atom bonded to nine Ru, and its C to a Ru atom bonded to nine Ru. In it Ru65 is bonded to C88, C87, C82, C86, C83, Ru50, Ru62 and Ru51; C66 is bonded to H73, C67, C72 and Ru56; C67 is bonded to C70, C66, C68 and Ru57; C70 is bonded to H79, C67, C71 and Ru57; C71 is bonded to H80, C72, C70 and Ru60; C72 is bonded to H81, C71, C66 and Ru60.", "eV": {"r²SCAN+rVV10": -3.94, "rev-vdW-DF2": -3.42, "RPBE": -0.36, "r²SCAN+rVV10 on a finer k-mesh": -3.94}, "agreement": "The slab's 2 methods with dispersion agree on the sign, and span 0.52 eV, or 13% of r²SCAN+rVV10's value. RPBE, without dispersion, has the same sign as r²SCAN+rVV10."}], "notes": ["Where two minima follow each other on the path, the saddle between them wasn't located. They can differ in conformation or in bonding.", "No rate is given, since the barrier or the vibrations that were calculated don't support one."], "states": {"about": "All of these are r²SCAN+rVV10's, unless a key names another method. An atom's number is its place in the cell, and a bonded neighbour is any atom within about 1.3 times the sum of the covalent radii, which at a saddle can be a mere contact. Energies count from the surface before the step, with any arriving gas far away. An imaginary wavenumber is from DFT's curvature along a direction that the optimiser's model gave, so its size is a lower limit. Where a molecule has no bound empty level, its LUMO is a state of its box. A d band's centre is taken from 10 eV below the Fermi level to 5 eV above. The dipole is the whole cell's, and is positive where its positive end is on top.", "in_order": [{"state": "the surface before the step", "is": "a minimum", "bonded_neighbours_Å": {"Ru55": "9 Ru at 2.57 to 2.70"}, "bader_charges_e": {"Ru55": -0.06}, "work_function_eV": 5.15, "d_band_centres_from_the_fermi_level_eV": {"Ru55": -1.65}, "dipole_e_Å": 0.02}, {"state": "the arriving gas", "is": "a molecule of RuC₁₄H₁₈", "lengths_Å": {"Ru65–C66": 2.18, "Ru65–C67": 2.19, "Ru65–C70": 2.18, "Ru65–C71": 2.18, "Ru65–C72": 2.18}, "bonded_neighbours_Å": {"Ru65": "10 C at 2.18 to 2.19", "C66": "H73 1.08, C72 1.43, C67 1.43, Ru65 2.18", "C67": "C70 1.43, C66 1.43, C68 1.50, Ru65 2.19", "C70": "H79 1.08, C71 1.43, C67 1.43, Ru65 2.18", "C71": "H80 1.08, C72 1.43, C70 1.43, Ru65 2.18", "C72": "H81 1.08, C71 1.43, C66 1.43, Ru65 2.18"}, "bader_charges_e": {"Ru65": 0.66, "C66": -0.12, "C67": -0.1, "C70": -0.12, "C71": -0.11, "C72": -0.11}, "homo_lumo_gap_eV": {"r²SCAN+rVV10": 4.26}}, {"state": "the path's start", "is": "a minimum", "energy_eV": -2.31, "lengths_Å": {"Ru65–C66": 3.92, "Ru65–C67": 3.31, "Ru65–C70": 2.21, "Ru65–C71": 2.31, "Ru65–C72": 3.47, "Ru65–Ru55": 2.8, "C66–Ru55": 3.11}, "bonded_neighbours_Å": {"Ru55": "C72 2.28, C71 2.44, 10 Ru at 2.67 to 2.80", "Ru65": "C70 2.21, C87 2.24, C82 2.25, C88 2.25, C86 2.27, C83 2.30, C71 2.31, Ru59 2.51, Ru55 2.80, Ru60 2.82", "C66": "H73 1.10, C67 1.39, C72 1.47, Ru50 2.31", "C67": "C66 1.39, C70 1.44, C68 1.49", "C70": "H79 1.08, C67 1.44, C71 1.45, Ru65 2.21", "C71": "H80 1.08, C70 1.45, C72 1.48, Ru65 2.31, Ru55 2.44", "C72": "H81 1.14, C66 1.47, C71 1.48, Ru51 2.26, Ru55 2.28"}, "bader_charges_e": {"Ru55": 0.1, "Ru65": 0.45, "C66": -0.17, "C67": -0.02, "C70": -0.13, "C71": -0.17, "C72": -0.24, "sum over the atoms from the gas": -0.36}, "work_function_eV": 3.28, "dipole_e_Å": 1.05, "other_bonds_since_the_reactants": "Ru50–C66, Ru51–C72, Ru51–H81, Ru55–C71, Ru55–C72, Ru59–Ru65, Ru60–Ru65, Ru64–C86 and 1 more formed"}, {"state": "saddle 1", "is": "a saddle", "energy_eV": -2.13, "lengths_Å": {"Ru65–C66": 4.2, "Ru65–C67": 3.69, "Ru65–C70": 2.54, "Ru65–C71": 2.33, "Ru65–C72": 3.56, "Ru65–Ru55": 2.72, "C66–Ru55": 3.34}, "imaginary_wavenumber_per_cm": 57, "bonded_neighbours_Å": {"Ru55": "C72 2.37, C71 2.41, 10 Ru at 2.68 to 2.76", "Ru65": "C87 2.23, C86 2.23, C82 2.26, C88 2.26, C83 2.28, C71 2.33, C70 2.54, Ru59 2.49, Ru55 2.72, Ru60 2.78", "C66": "H73 1.09, C67 1.42, C72 1.46, Ru50 2.29", "C67": "C70 1.40, C66 1.42, C68 1.49", "C70": "H79 1.08, C67 1.40, C71 1.45, Ru65 2.54", "C71": "H80 1.09, C70 1.45, C72 1.50, Ru65 2.33, Ru55 2.41", "C72": "H81 1.16, C66 1.46, C71 1.50, Ru51 2.22, Ru55 2.37, Ru50 2.44"}, "bader_charges_e": {"Ru55": 0.09, "Ru65": 0.42, "C66": -0.15, "C67": -0.02, "C70": -0.1, "C71": -0.2, "C72": -0.26, "sum over the atoms from the gas": -0.4}, "work_function_eV": 3.29, "dipole_e_Å": 1.04, "other_bonds_since_the_reactants": "Ru50–C66, Ru50–C72, Ru51–C72, Ru51–H81, Ru59–Ru65, Ru60–Ru65 and Ru64–H95 formed"}, {"state": "intermediate 1", "is": "a minimum", "energy_eV": -2.98, "lengths_Å": {"Ru65–C66": 4.59, "Ru65–C67": 4.37, "Ru65–C70": 3.07, "Ru65–C71": 2.21, "Ru65–C72": 3.53, "Ru65–Ru55": 2.68, "C66–Ru55": 3.47}, "other_bonds_since_the_reactants": "Ru49–H75, Ru50–C66, Ru50–C72, Ru54–C70, Ru55–C71, Ru55–C72, Ru59–Ru65 and Ru60–Ru65 formed"}, {"state": "intermediate 2", "is": "a minimum", "energy_eV": -3.03, "lengths_Å": {"Ru65–C66": 4.64, "Ru65–C67": 4.55, "Ru65–C70": 3.32, "Ru65–C71": 2.3, "Ru65–C72": 3.49, "Ru65–Ru55": 2.58, "C66–Ru55": 3.74}, "bonded_neighbours_Å": {"Ru55": "C71 2.13, 10 Ru at 2.58 to 2.79", "Ru65": "H80 1.82, C88 2.19, C87 2.19, C82 2.20, C86 2.21, C83 2.23, C71 2.30, Ru60 2.55, Ru55 2.58, Ru56 3.14", "C66": "H73 1.08, C72 1.44, C67 1.46, Ru50 2.19", "C67": "C70 1.42, C66 1.46, C68 1.50", "C70": "H79 1.08, C67 1.42, C71 1.49, Ru54 2.22", "C71": "H80 1.15, C72 1.49, C70 1.49, Ru55 2.13, Ru65 2.30", "C72": "H81 1.09, C66 1.44, C71 1.49, Ru50 2.21"}, "bader_charges_e": {"Ru55": 0.07, "Ru65": 0.42, "C66": -0.13, "C67": -0.11, "C70": -0.13, "C71": -0.23, "C72": -0.14, "sum over the atoms from the gas": -0.36}, "work_function_eV": 3.26, "dipole_e_Å": 1.06, "other_bonds_since_the_reactants": "Ru50–C66, Ru50–C72, Ru54–C70, Ru55–C71, Ru56–Ru65, Ru60–Ru65 and Ru65–H80 formed"}, {"state": "saddle 2", "is": "a saddle", "energy_eV": -2.59, "lengths_Å": {"Ru65–C66": 4.9, "Ru65–C67": 4.94, "Ru65–C70": 3.77, "Ru65–C71": 2.63, "Ru65–C72": 3.65, "Ru65–Ru55": 2.94, "C66–Ru55": 3.6}, "imaginary_wavenumber_per_cm": 105, "bonded_neighbours_Å": {"Ru55": "C71 2.12, 10 Ru at 2.61 to 2.94", "Ru65": "H80 1.98, C87 2.19, C86 2.20, C88 2.23, C82 2.25, C83 2.27, Ru60 2.45, Ru56 2.67, Ru55 2.94", "C66": "H73 1.08, C72 1.43, C67 1.46, Ru50 2.16", "C67": "C70 1.42, C66 1.46, C68 1.50", "C70": "H79 1.08, C67 1.42, C71 1.49, Ru54 2.29", "C71": "H80 1.12, C72 1.47, C70 1.49, Ru55 2.12", "C72": "H81 1.09, C66 1.43, C71 1.47, Ru50 2.32"}, "bader_charges_e": {"Ru55": 0.12, "Ru65": 0.37, "C66": -0.13, "C67": -0.1, "C70": -0.13, "C71": -0.18, "C72": -0.16, "sum over the atoms from the gas": -0.39}, "work_function_eV": 3.41, "dipole_e_Å": 0.97, "other_bonds_since_the_reactants": "Ru50–C66, Ru50–C72, Ru54–C70, Ru56–Ru65, Ru60–Ru65 and Ru65–H80 formed"}, {"state": "the path's end", "is": "a minimum", "energy_eV": -3.74, "lengths_Å": {"Ru65–C66": 5.58, "Ru65–C67": 6.06, "Ru65–C70": 5.42, "Ru65–C71": 3.99, "Ru65–C72": 4.16, "Ru65–Ru55": 3.79, "C66–Ru55": 3.16}, "bonded_neighbours_Å": {"Ru55": "C71 2.28, C72 2.32, 9 Ru at 2.63 to 2.74", "Ru65": "C86 2.24, C88 2.27, C87 2.28, C83 2.29, C82 2.31, Ru57 2.39, Ru60 2.40, Ru56 2.64", "C66": "H73 1.08, C67 1.45, C72 1.47, Ru50 2.16", "C67": "C70 1.44, C66 1.45, C68 1.49", "C70": "H79 1.08, C67 1.44, C71 1.47, Ru54 2.19", "C71": "H80 1.08, C72 1.43, C70 1.47, Ru55 2.28", "C72": "H81 1.08, C71 1.43, C66 1.47, Ru55 2.32"}, "bader_charges_e": {"Ru55": 0.09, "Ru65": 0.23, "C66": -0.14, "C67": -0.1, "C70": -0.14, "C71": -0.14, "C72": -0.14, "sum over the atoms from the gas": -0.44}, "work_function_eV": 3.59, "dipole_e_Å": 0.87, "other_bonds_since_the_reactants": "Ru49–H75, Ru50–C66, Ru54–C70, Ru55–C71, Ru55–C72, Ru56–Ru65, Ru57–Ru65 and Ru60–Ru65 formed"}]}, "structures": {"about": "Positions in Å of the reacting groups and the atoms that hold them, with the vacuum along +z. The slab is periodic in its plane, so two bonded atoms may be printed a cell apart. The minima and saddles are r²SCAN+rVV10's.", "the path's start": "Ru49 1.36 0.77 12.30; Ru50 0.02 3.09 12.32; Ru51 -1.35 5.46 12.32; Ru54 2.72 3.11 12.31; Ru55 1.32 5.51 12.46; Ru56 -0.04 7.84 12.30; Ru57 1.36 10.12 12.30; Ru59 4.07 5.40 12.31; Ru60 2.68 7.80 12.32; Ru64 5.38 7.78 12.35; Ru65 3.12 6.10 14.52; C66 0.14 3.55 14.58; C67 1.25 3.53 15.42; C68 1.89 2.34 16.02; C69 1.04 1.08 15.98; C70 1.67 4.89 15.67; C71 0.86 5.78 14.85; C72 -0.12 4.93 14.14; H73 -0.58 2.73 14.49; H74 2.83 2.16 15.47; H75 2.20 2.57 17.05; H76 0.10 1.21 16.53; H77 1.58 0.23 16.40; H78 0.79 0.83 14.94; H79 1.97 5.14 16.68; H80 0.55 6.78 15.15; H81 -1.19 5.32 14.24; C82 4.17 6.22 16.51; C83 5.19 6.28 15.52; C84 6.39 5.41 15.45; C85 6.15 3.96 15.84; C86 4.93 7.46 14.73; C87 3.76 8.11 15.28; C88 3.31 7.35 16.38; H89 4.08 5.43 17.24; H90 6.81 5.45 14.43; H91 7.17 5.85 16.08; H92 5.37 3.52 15.21; H93 5.85 3.86 16.89; H94 7.06 3.37 15.70; H95 5.76 8.01 14.20; H96 3.35 9.05 14.94; H97 2.44 7.56 16.98", "saddle 1": "Ru49 1.36 0.78 12.30; Ru50 0.01 3.10 12.35; Ru51 -1.36 5.47 12.31; Ru54 2.73 3.11 12.32; Ru55 1.35 5.48 12.46; Ru56 -0.04 7.84 12.30; Ru57 1.36 10.11 12.30; Ru59 4.10 5.39 12.30; Ru60 2.68 7.82 12.33; Ru64 5.38 7.78 12.33; Ru65 3.08 6.09 14.46; C66 -0.17 3.42 14.60; C67 0.88 3.34 15.56; C68 1.20 2.13 16.38; C69 2.00 1.07 15.63; C70 1.45 4.60 15.72; C71 0.84 5.56 14.81; C72 -0.22 4.79 14.09; H73 -1.03 2.76 14.64; H74 1.76 2.45 17.27; H75 0.26 1.69 16.73; H76 1.43 0.71 14.76; H77 2.21 0.20 16.26; H78 2.94 1.47 15.26; H79 2.00 4.85 16.61; H80 0.55 6.56 15.13; H81 -1.26 5.30 14.18; C82 4.01 6.11 16.52; C83 5.06 6.23 15.58; C84 6.27 5.36 15.50; C85 6.03 3.90 15.84; C86 4.82 7.43 14.83; C87 3.62 8.06 15.36; C88 3.14 7.24 16.41; H89 3.91 5.30 17.22; H90 6.71 5.44 14.49; H91 7.04 5.79 16.16; H92 5.27 3.48 15.18; H93 5.71 3.78 16.88; H94 6.95 3.32 15.71; H95 5.62 7.98 14.28; H96 3.21 9.00 15.03; H97 2.24 7.41 16.98", "saddle 2": "Ru49 1.34 0.73 12.30; Ru50 -0.05 3.10 12.33; Ru51 -1.41 5.44 12.32; Ru54 2.68 3.13 12.42; Ru55 1.36 5.50 12.35; Ru56 -0.04 7.77 12.37; Ru57 1.33 10.10 12.31; Ru59 4.08 5.45 12.29; Ru60 2.76 7.78 12.30; Ru64 5.38 7.79 12.29; Ru65 1.61 7.55 14.45; C66 0.09 2.89 14.48; C67 1.52 2.61 14.62; C68 1.94 1.31 15.25; C69 3.42 1.15 15.53; C70 2.23 3.84 14.55; C71 1.25 4.95 14.40; C72 -0.07 4.31 14.31; H73 -0.66 2.24 14.90; H74 1.37 1.21 16.18; H75 1.59 0.46 14.63; H76 4.01 1.30 14.61; H77 3.63 0.16 15.91; H78 3.78 1.89 16.25; H79 3.21 3.98 15.00; H80 1.29 5.75 15.19; H81 -0.98 4.84 14.58; C82 2.14 7.43 16.63; C83 3.22 8.08 15.97; C84 4.66 7.71 15.95; C85 4.94 6.22 16.02; C86 2.66 9.25 15.37; C87 1.26 9.33 15.68; C88 0.94 8.20 16.49; H89 2.22 6.49 17.17; H90 5.11 8.12 15.03; H91 5.16 8.22 16.78; H92 4.53 5.72 15.13; H93 4.51 5.76 16.91; H94 6.02 6.02 16.02; H95 3.21 10.00 14.81; H96 0.60 10.13 15.39; H97 -0.03 7.95 16.88", "the path's end": "Ru49 1.34 0.73 12.34; Ru50 -0.04 3.11 12.31; Ru51 -1.37 5.50 12.29; Ru54 2.73 3.11 12.32; Ru55 1.35 5.42 12.38; Ru56 -0.07 7.76 12.36; Ru57 1.33 10.29 12.33; Ru59 4.06 5.48 12.28; Ru60 2.81 7.71 12.36; Ru64 5.38 7.77 12.30; Ru65 1.61 8.76 14.14; C66 0.17 3.33 14.44; C67 1.39 2.54 14.48; C68 1.41 1.13 14.94; C69 2.68 0.66 15.61; C70 2.52 3.43 14.48; C71 2.00 4.80 14.47; C72 0.58 4.74 14.45; H73 -0.74 2.99 14.93; H74 0.55 1.00 15.61; H75 1.13 0.31 14.18; H76 3.54 0.74 14.93; H77 2.59 -0.39 15.89; H78 2.90 1.24 16.51; H79 3.47 3.18 14.93; H80 2.57 5.64 14.83; H81 -0.07 5.54 14.81; C82 1.57 7.74 16.21; C83 2.72 8.57 16.13; C84 4.16 8.21 16.34; C85 4.50 6.72 16.28; C86 2.24 9.91 15.96; C87 0.82 9.90 15.95; C88 0.40 8.54 16.06; H89 1.57 6.67 16.34; H90 4.75 8.73 15.58; H91 4.46 8.61 17.31; H92 4.40 6.35 15.25; H93 3.86 6.13 16.94; H94 5.53 6.56 16.57; H95 2.86 10.79 15.87; H96 0.19 10.76 15.82; H97 -0.61 8.19 16.06"}, "notes_on_the_results": {"doubts": ["At the path's start Ru65–C66, Ru65–C67 and Ru65–C72 parted already. No saddle was located for that, and one may lie higher.", "In saddle 1 the molecule comes within 2.4 Å of its periodic image, so the values are those of a crowded layer."]}, "run_times": ["search for the step's paths with the learned potential PET-MAD and D3(BJ), 2 runs (97 atoms): 18,162 to 21,538 s each on 16 vCPUs (AMD EPYC).", "first guesses at the step's saddles with the learned potential PET-MAD and D3(BJ), 2 runs (97 atoms): 630 to 684 s each on 16 vCPUs (AMD EPYC).", "searches for saddles and their ends with a learned potential, and not DFT, 5 runs (97 atoms): 19 to 1,439 s each on one shared H100.", "relaxations with a learned potential, and not DFT, 3 runs (97 atoms): 47 to 98 s each on one shared H100.", "checks of the proposed structures with the learned potential PET-MAD and D3(BJ), 3 runs (97 atoms): 18 to 391 s each on 8 vCPUs (AMD EPYC).", "r²SCAN+rVV10 relaxation in our DFT code, with the learned potential PET-MAD choosing the steps, 15 runs (64 to 97 atoms): 90 to 930 s each on 16 vCPUs (AMD EPYC, Intel Xeon).", "r²SCAN+rVV10 single point in our DFT code, with a search for lower electronic states, 21 runs (64 to 97 atoms): 568 to 3,521 s each on 16 vCPUs (AMD EPYC, AMD EPYC 9755, Intel Xeon).", "r²SCAN+rVV10 relaxation of a molecule in our DFT code, with the learned potential PET-MAD choosing the steps (33 atoms): 159 s on 16 vCPUs (AMD EPYC).", "r²SCAN+rVV10 single point of a molecule in our DFT code, with a search for lower electronic states, 2 runs (33 atoms): 62 to 93 s each on 16 vCPUs (AMD EPYC).", "r²SCAN+rVV10 search for saddles and their ends in our DFT code, with the learned potential PET-MAD choosing the steps, 2 runs (97 atoms): 7,745 to 40,898 s each on 16 vCPUs (Intel Xeon).", "search for the lowest product with the learned potential PET-MAD and D3(BJ) (97 atoms): 546 s on 16 vCPUs (AMD EPYC).", "rev-vdW-DF2 single point of a molecule in our DFT code, with a search for lower electronic states (33 atoms): 32 s on 16 vCPUs (AMD EPYC).", "RPBE single point of a molecule in our DFT code, with a search for lower electronic states (33 atoms): 15 s on 16 vCPUs (AMD EPYC).", "rev-vdW-DF2 single point in our DFT code, with a search for lower electronic states, 5 runs (64 to 97 atoms): 287 to 440 s each on 16 vCPUs (AMD EPYC, Intel Xeon).", "RPBE single point in our DFT code, with a search for lower electronic states, 5 runs (64 to 97 atoms): 264 to 1,114 s each on 16 vCPUs (AMD EPYC, Intel Xeon).", "r²SCAN+rVV10 single point in our DFT code, with a search for lower electronic states, 5 runs (64 to 97 atoms): 490 to 1,919 s each on 32 vCPUs (AMD EPYC, AMD EPYC 9755).", "r²SCAN+rVV10 force constants by finite differences in our DFT code, 10 runs (33 to 97 atoms): 226 to 8,763 s each on 16 vCPUs (AMD EPYC, AMD EPYC 9755, Intel Xeon).", "rev-vdW-DF2 single points on 5 structures in our DFT code, with a search for lower electronic states (97 atoms): 1,756 s on 16 vCPUs (AMD EPYC).", "RPBE single points on 5 structures in our DFT code, with a search for lower electronic states (97 atoms): 1,603 s on 16 vCPUs (AMD EPYC).", "r²SCAN+rVV10 single points on 5 structures in our DFT code, with a search for lower electronic states (97 atoms): 5,268 s on 32 vCPUs (AMD EPYC)."]}